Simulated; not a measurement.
{"property": "binding of a point defect to a dislocation", "host": "BP", "host_structure": "zinc-blende", "dislocation": "30° Shockley partial", "burgers_vector": "1/6⟨112⟩, 1.85 Å long", "line": "⟨110⟩", "glide_plane": "{111}", "core": "P core", "form": "glide set, with its core atoms paired along the line", "defect": "interstitial Cu", "series": ["Interstitials at the 30° Shockley partial (P core) in BP, by defect", "Interstitial Cu at the dislocations of BP, by dislocation"], "definition": "The defect's energy in the perfect crystal less that at its best place found at the core, each over the same cell without it, so that a positive value means attraction. The defect is defined by the atoms added and removed, and may take any shape. The main value has the Fermi level at the middle of each method's own gap, and on each side the charge that HSE06 makes stable there, among those found. The cores' own bands keep their filling.", "cell": "A periodic cell of 576 atoms, 12.8 Å long along the line, has two straight dislocations of opposite sign, joined by a ribbon of intrinsic stacking fault. Each lies 15 Å from the nearest other, and the cell was strained to cancel its mean stress, except along the line. The two cores are chemically unlike, and can carry opposite charges, which shifts each one's electrostatic potential. One dislocation takes the defect.", "method": "Plane-wave PAW DFT in our DFT code, at 0 K, with no vibrations or spin–orbit coupling. Every run has a cutoff of 330 eV (the middle of its fade, and below the program's default for many elements) and Gaussian smearing of 0.01 eV. r²SCAN relaxed the structures, at its own lattice. The values in HSE06 and a dielectric-dependent r²SCAN hybrid (11.4% exact exchange, which is 1/ε∞ in r²SCAN) are single points on those. Each supercell's energy follows our DFT code's search for lower electronic states, magnetic ones included. The reference is a perfect supercell of 576 atoms with the same length along the line. Forces are under 0.02 eV/Å, at the k-point (¼, ¼, ¼). Charged cells have Kumagai and Oba's correction, with r²SCAN's static permittivity (a mean of 8.8), and the two cells are aligned by the potential at the atoms farthest from the cores. A charge counts only where our own test finds its carriers bound to the defect, and not spread through the cell or along a core. A carrier that only a hybrid's own relaxation would trap is missed.", "search": "At the core the learned potential PET-MAD made 96 relaxations, from unlike hollows and other places and from random leaps. At each charge of the main search another learned potential relaxed 76 starts. In 96 more in all, the interstitial had changed places with a near atom. DFT relaxed 15 structures: the lowest of those, and at other charges its own lowest and some with a bond opened. The perfect crystal was searched likewise, with 5 in DFT.", "known_errors": "This kind of calculation missed its small check against measurements. In Si, r²SCAN binds neutral O 44% and neutral B 90% more strongly than measured, and neutral Au 53% more weakly, though measurements average over sites. A weaker check of sites, mostly against images of nitride alloys, passed with 9 of 10: in eight cases in GaN, AlN and diamond (four from one experiment) r²SCAN puts the solute on the observed side of the core, as its size alone would, and in GaN it picks the dislocation that gathers more Al, but not the one that gathers more Mg. Binding energies in other hosts, and the charge levels, are unchecked. In 15 repeats, a cell with 1.8 times the atoms changed r²SCAN's binding by 0.025 eV (3%) on average, and by up to 0.08 eV (20%) for a charged dopant in GaAs. In 5, a longer line changed it by 0.016 eV (1%) on average. In 29 random cases, two searches from different seeds, one twice as wide and neither with exchanges of atoms, gave main values within 0.05 eV in 25. For a vacancy and an interstitial in SiC they differed by 0.6 and 0.7 eV (19 and 66%). In 6 cases the energy at some charge differed by over 0.1 eV, so the other charges and the levels are less sure. On 67 bindings in 14 semiconductors, r²SCAN in VASP differed by 0.024 eV (2%) on average, and at most by 0.18 eV (43%), for Cu in InP. That leaves out five in which VASP ended in another spin state, and those in which it gave no value. In 58 tests of r²SCAN, PBEsol and RPBE on small cells, these settings gave forces within 0.5% of those at 600 eV with the default cores.", "doubts": ["A charged defect's binding here includes the electrostatic potential of a charged line, which depends on the distance to the other core, and in a real crystal on its screening."], "charge": {"at_the_core": -1, "in_the_perfect_crystal": 1}, "binding_energy_eV": {"r²SCAN": 1.49, "HSE06": 1.44, "dielectric-dependent r²SCAN hybrid": 1.46}, "agreement": "All find attraction. They span 0.05 eV, or 3% of their mean size.", "by_charge": {"+3": {"r²SCAN at the core": "leaves holes in a band", "r²SCAN in the perfect crystal": "not calculated"}, "+1": {"r²SCAN at the core": "4 B + 4 P at 2.16–2.54 Å, 0.0 μB", "r²SCAN in the perfect crystal": "4 B + 6 P at 2.05–2.36 Å, 0.0 μB", "binding_eV": {"r²SCAN": 0.98, "HSE06": 1.04}}, "0": {"r²SCAN at the core": "4 B + 4 P at 2.16–2.55 Å, 1.0 μB", "r²SCAN in the perfect crystal": "leaves electrons in a band"}, "−1": {"r²SCAN at the core": "3 B + 3 P at 2.09–2.53 Å, 0.0 μB", "r²SCAN in the perfect crystal": "leaves electrons in a band"}, "−3": {"r²SCAN at the core": "leaves electrons in a band", "r²SCAN in the perfect crystal": "not calculated"}}, "charge_levels": {"about": "Transitions between the charges that count, in eV above the perfect crystal's valence edge, so with no shallow, hydrogen-like ones. HSE06 has only the charges that r²SCAN makes stable in or near its gap, at the core or in the crystal. The core's are given only within the window in which the clean core stays neutral, as judged by the clean array's bands and by opening a bond to trap two carriers.", "r²SCAN": {"crystal's_gap": 1.42, "in_the_perfect_crystal": "none found", "window": [0.15, 1.15], "at_the_core": {"+1/−1": 0.45}, "binding_eV_with_the_Fermi_level_at_the_window's_ends": [0.98, 2.38]}, "HSE06": {"crystal's_gap": 1.96, "in_the_perfect_crystal": "none found", "window": [0.16, 1.68], "at_the_core": {"+1/−1": 0.78}, "binding_eV_with_the_Fermi_level_at_the_window's_ends": [1.04, 2.83]}}, "by_place": {"about": "r²SCAN's binding at each unlike place that it relaxed, with the charge +1 there and in the perfect crystal.", "columns": ["x from the core's middle (Å)", "y", "the clean site's volume (% over the crystal's)", "nearest atoms", "binding (eV)"], "rows": [[0.0, 0.3, 7.2, "4 B + 4 P at 2.16–2.54 Å", 0.98], [-0.3, -1.2, 3.8, "4 P + 4 B at 2.22–2.56 Å", 0.65], [-0.5, 3.2, 4.3, "4 B + 5 P at 2.06–2.44 Å", 0.28]]}, "structures_in_r²SCAN": {"about": "Of the main states. Atoms are given in Å from the guest, with z along the line, and at the core y normal to {111}. The crystal's nearest neighbours are 1.96 Å apart. An interstitial's clean site is the six nearest atoms of the clean cell. A Löwdin charge depends on its basis, and suits only a comparison of the two places.", "clean_core": {"period_ang": 6.42, "in_6.42_ang_of_line": {"rings_of_3_4_5_or_7_atoms": {"5": 3}, "atoms_without_their_four_usual_neighbours": {"P bonded to 3 B and 1 P": 2}}, "shortest_and_longest_bonds_ang": {"B–P": [1.9, 2.08], "P–P": [2.35, 2.35]}, "least_and_greatest_bond_angle_deg": [92, 123]}, "at_the_core": {"ang_from_the_core's_middle": 0.4, "side": "level with its middle", "clean_site's_Voronoi_volume_percent_over_the_crystal's": 3.8, "electron's_potential_energy_at_the_clean_site_over_the_far_atoms'_eV": -0.53, "nearest_atoms": "3 B + 3 P at 2.09–2.53 Å", "host_atoms_that_moved_over_0.3_bonds": 2, "Lowdin_charge_e": 0.88, "moment_added_to_the_cell_muB": 0.0, "charge_correction_eV": 0.1, "atoms": ["Cu 0.00 0.00 0.00", "B -1.54 0.29 -1.39", "P 0.17 -0.58 2.08", "P 0.17 -0.57 -2.13", "B 1.83 0.26 1.24", "B -1.57 0.27 1.88", "P -2.49 -0.39 0.23", "B 1.90 0.26 -2.01", "P -1.29 2.25 -1.07", "P 2.80 -0.39 -0.36", "P 1.65 2.21 0.94", "B 0.15 -2.46 1.57", "B 0.18 -2.46 -1.73", "B 0.65 2.84 -0.77", "P 1.06 -3.04 -0.10", "P -1.30 2.23 2.16", "B -2.55 -2.37 0.09"]}, "in_the_perfect_crystal": {"nearest_atoms": "4 B + 6 P at 2.05–2.36 Å", "host_atoms_that_moved_over_0.3_bonds": 0, "Lowdin_charge_e": 1.04, "moment_added_to_the_cell_muB": 0.0, "charge_correction_eV": 0.1, "atoms": ["Cu 0.00 0.00 0.00", "B 0.97 -0.69 -1.68", "B 0.97 -0.69 1.68", "B 0.00 2.06 0.00", "B -1.94 -0.69 0.00", "P -0.96 -1.36 -1.67", "P -0.96 -1.36 1.67", "P -1.93 1.36 0.00", "P 0.97 1.36 1.67", "P 0.97 1.36 -1.67", "P 1.93 -1.36 0.00"]}}, "run_times": ["r²SCAN relaxation of the host alone in the dipole's cell, with a search for lower electronic states, in our DFT code (576 atoms): 23 s on one H100.", "a search of a defect's sites and shapes, with the learned potential PET-MAD, 2 runs (576 atoms): 280 to 531 s each on 16 vCPUs (AMD EPYC).", "r²SCAN relaxation of the defect in the dipole's cell, with a search for lower electronic states, in our DFT code, 15 runs (577 atoms): 24 to 44 s each on one H100.", "relaxations with a learned potential, and not DFT, 12 runs (577 atoms): 4 to 21 s each on one shared H100.", "r²SCAN relaxation of the host after the guest has left, in the dipole's cell, with a search for lower electronic states, in our DFT code (576 atoms): 25 s on one H100.", "HSE06 single point of the defect in the dipole's cell, with a search for lower electronic states, in our DFT code, 2 runs (577 atoms): 38 to 42 s each on one H100.", "HSE06 single point of the host alone in the dipole's cell, with a search for lower electronic states, in our DFT code (576 atoms): 33 s on one H100.", "r²SCAN relaxation of carriers that the clean core traps, in the dipole's cell, with a search for lower electronic states, in our DFT code, 2 runs (576 atoms): 20 to 26 s each on one H100.", "HSE06 single point of carriers that the clean core traps, in the dipole's cell, with a search for lower electronic states, in our DFT code (576 atoms): 36 s on one H100.", "dielectric-dependent r²SCAN hybrid single point of the defect in the dipole's cell, with a search for lower electronic states, in our DFT code (577 atoms): 46 s on one H100.", "dielectric-dependent r²SCAN hybrid single point of the host alone in the dipole's cell, with a search for lower electronic states, in our DFT code (576 atoms): 44 s on one H100.", "r²SCAN relaxation of the host alone in the perfect supercell, with a search for lower electronic states, in our DFT code (576 atoms): 20 s on one H100.", "r²SCAN relaxation of the defect in the perfect supercell, with a search for lower electronic states, in our DFT code, 5 runs (577 atoms): 25 to 32 s each on one H100.", "HSE06 single point of the defect in the perfect supercell, with a search for lower electronic states, in our DFT code (577 atoms): 40 s on one H100.", "HSE06 single point of the host alone in the perfect supercell, with a search for lower electronic states, in our DFT code (576 atoms): 32 s on one H100.", "dielectric-dependent r²SCAN hybrid single point of the defect in the perfect supercell, with a search for lower electronic states, in our DFT code (577 atoms): 50 s on one H100.", "dielectric-dependent r²SCAN hybrid single point of the host alone in the perfect supercell, with a search for lower electronic states, in our DFT code (576 atoms): 41 s on one H100."]}